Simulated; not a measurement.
{"formula": "K2HgO2", "space_group": "I4/mmm", "property": "Seebeck coefficient against doping and temperature", "of": {"carriers": "holes"}, "method": {"name": "Boltzmann equation at a constant relaxation time, on HSE06's bands with spin–orbit coupling, as our own script fitted them to its levels and r²SCAN's", "program": "The DFT code and BoltzTraP2 26.3.1", "known_error": "In our only tests with gaps over 1 eV in r²SCAN, on three oxides and TiCoSb, whose gaps reach 2.2 eV, it fell short of all 14 measured coefficients, typically by a third."}, "notes": ["BoltzTraP2 interpolated the bands from 173 k-points that symmetry leaves distinct, and misses further points near the edges by about 1 meV.", "Each mass is that of one parabolic band with as many holes and the same conductivity or Seebeck coefficient.", "While one sign of carrier conducts, the coefficient depends on how the relaxation time changes with energy, and not on its length. The second set of values has scattering in proportion to the density of states, which in doped crystals missed measurements by more, nearly always falling short, and sometimes had the wrong sign.", "Doping only moves the Fermi level in the static crystal's bands, which is crude at 10²¹ per cm³. Phonon drag and polarons are left out, and whether the crystal can be so doped or so heated isn't calculated.", "The remaining notes are on the crystal's structure and ground state.", "The gap in r²SCAN is typically 20 to 30% too narrow, by our tests."], "caution": "Some of these results are doubtful; see the notes after them.", "values": {"net_doping_per_cm3": [1e+18, 1e+19, 1e+20, 1e+21], "seebeck_coefficient_microvolt_per_K": {"300 K": [684, 486, 291, 128], "600 K": [788, 590, 393, 206], "900 K": [839, 640, 442, 248]}, "seebeck_coefficient_with_scattering_by_density_of_states_microvolt_per_K": {"300 K": [620, 422, 229, 68], "600 K": [721, 523, 326, 144], "900 K": [786, 588, 390, 201]}, "seebeck_coefficient_by_axis_microvolt_per_K": {"a": {"300 K": [685, 487, 292, 129], "600 K": [789, 591, 394, 207], "900 K": [839, 641, 443, 248]}, "c": {"300 K": [618, 420, 225, 64], "600 K": [718, 520, 323, 141], "900 K": [786, 587, 390, 201]}}, "conductivity_over_relaxation_time_1e18_per_ohm_m_s": {"300 K": [0.0063, 0.063, 0.62, 5.1], "600 K": [0.0046, 0.046, 0.46, 4.2], "900 K": [0.0036, 0.036, 0.36, 3.4]}, "conductivity_over_relaxation_time_by_axis_1e18_per_ohm_m_s": {"a": {"300 K": [0.0093, 0.093, 0.91, 7.6], "600 K": [0.0069, 0.069, 0.68, 6.3], "900 K": [0.0053, 0.053, 0.53, 5.0]}, "c": {"300 K": [0.00042, 0.0041, 0.037, 0.18], "600 K": [0.00017, 0.0017, 0.017, 0.12], "900 K": [0.0001, 0.00099, 0.0098, 0.082]}}, "fermi_level_below_the_valence_band_top_eV": {"300 K": [-0.14, -0.08, -0.02, 0.06], "600 K": [-0.35, -0.23, -0.11, 0.02], "900 K": [-0.59, -0.41, -0.23, -0.04]}, "conductivity_mass_in_electron_masses": {"300 K": [4.4, 4.5, 4.6, 5.5], "600 K": [6.1, 6.1, 6.1, 6.7], "900 K": [7.8, 7.8, 7.9, 8.4]}, "seebeck_mass_in_electron_masses": {"300 K": [4.4, 4.4, 4.4, 4.9], "600 K": [4.9, 4.9, 4.9, 5.1], "900 K": [4.8, 4.8, 4.8, 4.8]}, "highest_power_factor_over_relaxation_time_1e10_W_per_m_K2_s": {"300 K": 8.4, "600 K": 18, "900 K": 21}, "doping_at_that_power_factor_per_cm3": {"300 K": 1e+21, "600 K": 1e+21, "900 K": 1e+21}, "seebeck_coefficient_at_that_power_factor_microvolt_per_K": {"300 K": 128, "600 K": 206, "900 K": 248}, "gap_of_these_bands_eV": 3.35}, "structure": {"cell": {"a": 3.899, "c": 13.957}, "sites": [["K", "4e", 0, 0, 0.3301], ["Hg", "2a", 0, 0, 0], ["O", "4e", 0, 0, 0.141]], "relaxed_in": "r²SCAN", "starting_structure": "a measured one from the Crystallography Open Database"}, "ground_state": {"method": "r²SCAN", "program": "dft", "energy_above_hull_meV_per_atom": 0, "magnetic_order": "none"}, "notes_on_the_results": {"notes": ["The bands are r²SCAN's, corrected by a fit to HSE06's own levels at 58 k-points. Near the edges the fit misses a point that is left out of it by about 1 meV, on average.", "The bands have a gap of 3.35 eV, against a gap of 2.40 eV in r²SCAN with spin–orbit coupling.", "Within 0.3 eV of their top, the valence bands have maxima at Γ (one valley) and at Γ (one valley, 0.09 eV lower).", "The values without an axis are for grains of all orientations side by side. It can conduct under 5% as well along c as it does at best, so the coefficient there is of little use.", "The highest power factor is sought among the dopings of 10¹⁷ to 10²¹ per cm³ that give the coefficient the carriers' own sign, and leave the Fermi level within 0.5 eV of the gap. At 300, 600 and 900 K it is still rising at one of those limits."]}, "run_times": {"this_property": ["r²SCAN+SOC single point with band energies, 3 runs (5 atoms, 100 k-points): from 9 s (bands at 12 k-points) to 14 s (bands at 48 k-points) on 4 vCPUs (AMD EPYC), summing to 34 s.", "r²SCAN+SOC single point with band energies (5 atoms, 100 k-points, bands at 121 k-points): 10 s on 16 vCPUs (AMD EPYC).", "Gaussian-process model of a hybrid's correction to the bands, 3 runs: 1 to 2 s each on 4 vCPUs, summing to 4 s.", "HSE06+SOC single point with band energies, 2 runs (5 atoms, 75 k-points, light settings): 28 s (bands at 26 k-points) and 32 s (bands at 20 k-points) on 16 vCPUs (AMD EPYC).", "BoltzTraP2, band interpolation and Boltzmann transport (5 atoms, 5 bands, 173 irreducible k-points): 6 s on 4 vCPUs (Intel Xeon).", "BoltzTraP2, band interpolation and search for valleys (5 atoms, 5 bands, 173 irreducible k-points): 3 s on 4 vCPUs (Intel Xeon).", "Together these used 22 vCPU-minutes."]}}